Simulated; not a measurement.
{"subject": "Segregation of S to the coincidence interface of Cu(111) with Al-terminated wurtzite AlN(0001)", "series": ["Guests at the coincidence interface of Cu(111) with Al-terminated wurtzite AlN(0001), in which the guest changes", "S at the interfaces of Cu (fcc), in which the other material or the faces that meet changes"], "method": "Plane-wave PAW r²SCAN, at a cutoff of 510 eV, with no spin–orbit coupling, zero-point energy or entropy. The periodic cell has 163 sites and one guest for every 0.72 nm² of the interface, 9.1 Å from its images. Its size is fixed, and its second interface, whose atoms are held, is 14.5 Å away across the Cu. The learned potential PET-MAD proposed forms at the interface from 68 starts. r²SCAN relaxed 8 of those forms, mostly the likeliest to be lowest. The perfect crystal, in a cell of 108 sites, was searched likewise. The starts had the guest both on sites and in holes, and an atom that it replaces goes to the perfect crystal. A guest beside a vacancy wasn't tried, and a large one may lie lower there. Nor was it tried on the sites of the AlN or inside that, where it may lie lower. Relaxations ran to 0.015 eV/Å, looser than the program's default, on 6 k-points with a Gaussian smearing of 0.25 eV. Each energy is a single point on 34 k-points, at a smearing of 0.15 eV, with a search for lower electronic states, extrapolated to no smearing. In those the program solves a few k-points and interpolates to the rest, which isn't its default, and the search's trials take a coarser mesh. The other cells' meshes are about as dense. The other methods are such single points on r²SCAN's lowest structures, scaled to their own volume of Cu: PBEsol (480 eV, lengths × 0.9964) and RPBE (480 eV, lengths × 1.0269). Neighbours are an element's atoms up to 1.25 times as far as its nearest. A segregation energy is a form's energy less that of the guest's lowest form in the perfect crystal, so a negative one means that the interface binds it. Whether the guest would dissolve or precipitate isn't tested.", "known_errors": "In our tests on 6 cases at interfaces, twice the area moved the lowest segregation energy by 0.04 eV on average (8% of the mean size, and at most 0.11 eV), and the change in the work of separation by 0.07 eV on average (8% of the mean size, and at most 0.18 eV). Harder searches on other potentials found a form over 0.05 eV lower, in the bulk or at the interface, in none of 20 random cases, and on the faces in 4 of 20. None of those tests had a compound wire or SiO2. ", "lab_check": "Too few measurements could be compared to pass or fail our segregation energies at interfaces. Against the only one, a loosely measured enthalpy at Al's interface with Al₂O₃, r²SCAN bound the guest too weakly, by 57% of the measured size.", "clean_interface": {"method": "r²SCAN", "surface_cells_of_wire_and_partner": [13, 9], "angle_between_their_shortest_lattice_vectors_deg": 13.9, "wire_strain_percent": 0, "partner_principal_strains_percent": [-2.2, -2.2], "wire_thickness_A": 14.5, "partner_thickness_A": 10.4, "wire_atoms_in_a_full_layer": 13, "wire_atoms_added_at_the_interface": 0, "wires_outer_layers": [{"atoms": 13, "spacing_from_the_partners_first_layer_A": 2.35}], "pairs_across_the_interface": {"Cu-Al": {"shortest_A": 2.49, "within_3.04_A": {"pairs_per_nm2": 26.4, "mean_A": 2.69}}, "Cu-N": {"shortest_A": 2.97}}, "work_of_separation_J_m2": 3.15, "work_of_parting_one_layer_within_the_wire_J_m2": 2.78, "found_by": "learned potentials' searches over translations and the number of the wire's atoms, with the lowest forms relaxed in r²SCAN. The orientation and termination were chosen, and the interface was kept sharp."}, "in_the_perfect_crystal": [{"form": "in place of Cu", "r²SCAN": {"site_without_the_guest": {"neighbours": "12 Cu at a mean 2.53 Å", "Voronoi_volume_A3": 11.4}, "guest_to_neighbours_A": {"Cu": [2.55, 2.55, 2.56, 2.56, 2.56, 2.56, 2.57, 2.57, 2.57, 2.57, 2.57, 2.57]}, "guest_Voronoi_volume_A3": 11.9, "largest_move_of_the_host_A": 0.04, "guest_Bader_charge_e": -0.75}}, {"form": "interstitial", "r²SCAN": {"nearest_site_of_the_clean_cell_A": 1.49, "guest_to_neighbours_A": {"Cu": [2.08, 2.13, 2.13, 2.14, 2.14, 2.23]}, "guest_Voronoi_volume_A3": 9.6, "largest_move_of_the_host_A": 0.59, "guest_Bader_charge_e": -0.79, "above_the_lowest_eV": 1.96}}], "at_the_interface": [{"form": "in place of Cu, 1.3 Å from the plane", "such_places_per_nm2": 1.39, "r²SCAN": {"site_without_the_guest": {"neighbours": "9 Cu at a mean 2.51 Å and 1 Al at a mean 2.49 Å", "Voronoi_volume_A3": 12.3}, "guest_to_neighbours_A": {"Al": [2.32], "Cu": [2.53, 2.56, 2.56, 2.57, 2.57, 2.61, 2.75, 2.76, 2.77]}, "guest_Voronoi_volume_A3": 13.5, "largest_move_of_the_host_A": 0.13, "guest_Bader_charge_e": -1.06, "segregation_energy_eV": -1.38}}, {"form": "in place of Cu, 1.0 Å from the plane", "such_places_per_nm2": 4.17, "r²SCAN": {"site_without_the_guest": {"neighbours": "9 Cu at a mean 2.53 Å, 1 Al at a mean 2.55 Å and 4 N at a mean 3.72 Å", "Voronoi_volume_A3": 12.7}, "guest_off_that_site_A": 0.62, "guest_to_neighbours_A": {"Al": [2.32], "Cu": [2.37, 2.43, 2.45, 2.57, 2.69, 2.75, 2.77, 2.88]}, "guest_Voronoi_volume_A3": 13.6, "largest_move_of_the_host_A": 0.4, "guest_Bader_charge_e": -1.06, "segregation_energy_eV": -1.17}}, {"form": "in place of Cu, 1.0 Å from the plane", "such_places_per_nm2": 4.17, "r²SCAN": {"site_without_the_guest": {"neighbours": "9 Cu at a mean 2.53 Å, 1 Al at a mean 2.54 Å and 3 N at a mean 3.60 Å", "Voronoi_volume_A3": 12.6}, "guest_off_that_site_A": 0.66, "guest_to_neighbours_A": {"Al": [2.32], "Cu": [2.34, 2.39, 2.53, 2.58, 2.64, 2.76, 2.78, 2.89]}, "guest_Voronoi_volume_A3": 13.5, "largest_move_of_the_host_A": 0.4, "guest_Bader_charge_e": -1.06, "segregation_energy_eV": -1.17}}, {"form": "in place of Cu, 1.0 Å from the plane (the roomiest site)", "such_places_per_nm2": 4.17, "r²SCAN": {"site_without_the_guest": {"neighbours": "9 Cu at a mean 2.55 Å, 3 Al at a mean 2.93 Å and 3 N at a mean 3.48 Å", "Voronoi_volume_A3": 12.8}, "guest_off_that_site_A": 0.85, "guest_to_neighbours_A": {"Cu": [2.29, 2.31, 2.57, 2.6, 2.62, 2.67], "Al": [2.34]}, "guest_Voronoi_volume_A3": 13.7, "largest_move_of_the_host_A": 0.5, "guest_Bader_charge_e": -1.06, "segregation_energy_eV": -0.83}}, {"form": "in place of Cu, 1.0 Å from the plane", "such_places_per_nm2": 4.17, "r²SCAN": {"site_without_the_guest": {"neighbours": "9 Cu at a mean 2.55 Å, 3 Al at a mean 2.90 Å and 1 N at a mean 2.97 Å", "Voronoi_volume_A3": 12.8}, "guest_off_that_site_A": 0.9, "guest_to_neighbours_A": {"Cu": [2.3, 2.36, 2.45, 2.49, 2.63], "Al": [2.34], "N": [3.13, 3.36, 3.55]}, "guest_Voronoi_volume_A3": 13.6, "largest_move_of_the_host_A": 0.6, "guest_Bader_charge_e": -1.06, "segregation_energy_eV": -0.74}}, {"form": "in place of Cu, 3.3 Å from the plane", "such_places_per_nm2": 4.17, "r²SCAN": {"site_without_the_guest": {"neighbours": "12 Cu at a mean 2.53 Å", "Voronoi_volume_A3": 11.5}, "guest_to_neighbours_A": {"Cu": [2.46, 2.49, 2.49, 2.51, 2.51, 2.53, 2.57, 2.59, 2.61, 2.62, 2.72, 2.77]}, "guest_Voronoi_volume_A3": 12.0, "largest_move_of_the_host_A": 0.1, "guest_Bader_charge_e": -0.77, "segregation_energy_eV": -0.19}}, {"form": "in place of Cu, 3.3 Å from the plane (the tightest site)", "such_places_per_nm2": 4.17, "r²SCAN": {"site_without_the_guest": {"neighbours": "12 Cu at a mean 2.52 Å", "Voronoi_volume_A3": 11.4}, "guest_to_neighbours_A": {"Cu": [2.45, 2.46, 2.5, 2.51, 2.51, 2.55, 2.56, 2.59, 2.61, 2.65, 2.68, 2.69]}, "guest_Voronoi_volume_A3": 11.9, "largest_move_of_the_host_A": 0.14, "guest_Bader_charge_e": -0.77, "segregation_energy_eV": -0.1}}], "lowest_form": {"segregation_energy_eV": {"r²SCAN": -1.38, "PBEsol": -1.12, "RPBE": -1.21}, "agreement": "The methods agree on the sign. In r²SCAN, PBEsol and RPBE the interface binds the guest. They span 0.26 eV, or 19% of the largest."}, "cohesion": {"method": "The cell is parted between its two materials by 13 Å of vacuum, with a dipole correction, and relaxed. The change in the work of separation is the guest's energy on the faces less that in its lowest form at the interface (Rice and Wang's measure), so a positive one strengthens it and a negative one embrittles it. This is ideal brittle parting, with no plasticity, and it matters only as far as the guest gathers there. r²SCAN relaxed 6 of the potential's forms on the faces. The two materials stay joined at the cell's second interface.", "lab_check": "This sort missed its lab check, of the sign of a guest's effect on adhesion. With the guest in the lowest form that counted on either face, r²SCAN (in some cases r²SCAN+rVV10) had the right sign in 12 of 13 cases where it lowers a measured adhesion, and in 6 of 11 where it raises one (3 of 11 before we found values on oxides' faces unsound, and stopped counting them). With the guest kept on the wire's face those were 9 of 13 and 9 of 11. Most of the measurements are loose, and a bare face can be far more reactive than a real one.", "doubts": ["Some of these results are doubtful; see the notes after them."], "with_the_guest_on_the_face_of_the_wire": {"form": "added, 1.6 Å beyond the outermost plane of the face of Cu", "r²SCAN": {"guest_to_neighbours_A": {"Cu": [2.21, 2.21, 2.21]}, "largest_move_of_the_host_A": 0.12, "guest_Bader_charge_e": -0.64, "change_in_work_function_eV": 0.29, "segregation_energy_eV": -2.21}, "change_in_work_of_separation_eV_per_guest": {"r²SCAN": -0.84, "PBEsol": -0.84, "RPBE": -0.78}, "at_this_coverage": {"r²SCAN": {"J_m2": -0.19, "percent_of_the_clean_work": -5.9}}, "agreement": "The methods agree on the sign. In r²SCAN, PBEsol and RPBE it lowers the work of this parting, which isn't the easiest. They span 0.06 eV, or 7% of the largest."}, "with_the_guest_on_the_face_of_the_other_material": {"form": "added, 1.7 Å beyond the outermost plane of the face of AlN", "r²SCAN": {"guest_to_neighbours_A": {"Al": [2.36, 2.36, 2.42], "N": [3.01, 3.06, 3.06]}, "largest_move_of_the_host_A": 0.32, "guest_Bader_charge_e": -1.59, "change_in_work_function_eV": -0.13, "segregation_energy_eV": -4.73}, "change_in_work_of_separation_eV_per_guest": {"r²SCAN": -3.36, "PBEsol": -3.31, "RPBE": -3.34}, "at_this_coverage": {"r²SCAN": {"J_m2": -0.75, "percent_of_the_clean_work": -23.7}}, "agreement": "The methods agree on the sign. In r²SCAN, PBEsol and RPBE it lowers the work of separation of the interface. They span 0.05 eV, or 1% of the largest."}, "notes_on_the_results": {"doubts": ["In r²SCAN, PBEsol and RPBE, on the faces, the cell without the guest is magnetic, and the guest can change its moments.", "The clean Cu parts more easily within itself, so this isn't where the joint would break, and its own atoms may also gain by staying on the other face."]}}, "structure": {"about": "The lowest form at the interface, relaxed in r²SCAN, in Å, from the guest outwards. The interface is normal to z.", "cell": [[8.849, 2.19, 0.0], [-6.321, 6.569, 0.0], [0.0, 0.0, 24.834]], "atoms": "S 0.00 0.00 0.00; Al 0.00 0.00 2.32; Cu 1.27 2.17 -0.24; Cu -2.55 0.00 -0.24; Cu 1.24 -2.23 -0.24; Cu 2.56 -0.03 -0.23; Cu -1.29 2.22 -0.24; Cu -1.31 -2.24 -0.23; Cu 1.27 0.71 -2.33; Cu -1.29 0.72 -2.33; Cu -0.02 -1.50 -2.33; N -0.44 1.72 2.82; N 1.70 -0.48 2.82; N -1.27 -1.24 2.82; Cu 0.00 2.92 -2.29; Cu 2.53 -1.50 -2.29; Al 0.83 2.93 2.17; Cu -2.57 -1.48 -2.29; Al 2.12 -2.19 2.17; Al -2.96 -0.75 2.17; Al 2.97 0.75 2.17; Al -2.14 2.20 2.17; Al -0.84 -2.95 2.17; Cu 3.77 -2.21 -0.10; Cu -3.81 2.18 -0.14; Cu 3.78 0.71 -2.27; Cu 2.53 2.90 -2.28; Cu -2.54 2.90 -2.27; Cu -3.81 0.72 -2.28; N 2.52 2.44 2.83; Cu 1.25 -3.68 -2.28; Cu -1.27 -3.67 -2.27; N -3.37 0.96 2.82; N 0.85 -3.41 2.82; Cu -0.01 1.45 -4.35; Cu 1.26 -0.75 -4.35; Cu -1.28 -0.75 -4.35; Al -0.43 1.71 4.74; Cu 5.05 0.00 -0.10; Al 1.70 -0.49 4.74; Al -1.27 -1.23 4.74; Cu -5.06 -0.02 -0.14; Cu 2.53 1.44 -4.35; Cu -2.54 1.45 -4.35; Cu -0.01 -2.95 -4.35; N 0.00 0.00 5.32; N 3.79 -2.67 2.84; N 4.64 0.23 2.84; Al -5.06 1.46 2.15; Al 5.06 -1.46 2.17; Cu 5.05 -1.48 -2.22; Cu -1.28 3.64 -4.33; Cu 3.79 -0.75 -4.32; Cu 1.26 3.63 -4.34; Cu -2.54 -2.94 -4.32; Cu 2.52 -2.94 -4.34; Cu -3.81 -0.74 -4.34; Al 2.53 2.43 4.73; Al -3.37 0.97 4.73; Al 0.84 -3.41 4.73; N 0.84 2.92 5.35; N 2.10 -2.19 5.35; N -2.95 -0.73 5.35; N 2.95 0.73 5.35; N -2.12 2.19 5.35; N -0.84 -2.93 5.35; Cu -0.01 -0.01 -6.42; Al 3.79 -2.68 4.74; Al 4.64 0.24 4.74; Cu 6.32 -2.22 -0.10; Cu -6.34 2.16 -0.14; Cu -5.07 1.44 -4.34; Cu 2.52 -0.01 -6.40; Cu -1.27 2.18 -6.40; Cu 1.26 2.17 -6.41; Cu -1.27 -2.20 -6.40; Cu -2.53 -0.01 -6.41; Cu 1.25 -2.20 -6.41; Al 0.00 0.00 7.24; N -5.06 1.46 5.34; N 5.06 -1.46 5.35; N 6.73 -1.95 2.84; Cu 3.78 -2.20 -6.39; Cu -3.80 2.18 -6.40; Al 2.95 0.73 7.25; Al 0.84 2.92 7.25; Al -2.11 2.19 7.25; Al 2.10 -2.19 7.25; Al -2.95 -0.73 7.25; Al -0.85 -2.92 7.25; N 1.69 -0.49 7.83; N -0.42 1.70 7.83; N -1.27 -1.22 7.83; Cu 5.05 -0.01 -6.39; Cu -5.06 -0.01 -6.40; Al 6.74 -1.95 4.74; Cu 1.26 0.72 -8.48; Cu -1.27 0.72 -8.48; Cu 0.00 -1.47 -8.48; N 2.53 2.43 7.86; N -3.38 0.98 7.86; N 0.84 -3.41 7.86; Cu 0.00 2.90 -8.46; Cu 2.52 -1.47 -8.46; Al -5.06 1.46 7.24; Cu -2.53 -1.46 -8.46; Al 5.06 -1.46 7.24; N 3.79 -2.67 7.86; N 4.64 0.24 7.86; Cu 6.32 -2.20 -6.39; Cu -6.32 2.18 -6.40; Cu 3.78 0.73 -8.45; Cu -2.53 2.90 -8.45; Cu -1.26 -3.66 -8.45; Cu 2.52 2.91 -8.46; Cu -3.80 0.72 -8.46; Cu 1.27 -3.66 -8.46; Al 1.68 -0.49 9.74; Al -0.42 1.70 9.74; Al -1.27 -1.21 9.74; Cu 5.05 -1.47 -8.44; N 0.00 0.00 10.27; Al 2.53 2.43 9.76; Al 0.84 -3.41 9.76; Al -3.37 0.97 9.76; N 6.74 -1.95 7.86; Cu -0.02 1.46 -10.57; Cu -1.25 -0.75 -10.57; Cu 1.27 -0.71 -10.57; N 0.84 2.92 10.35; N 2.11 -2.19 10.35; N -2.95 -0.73 10.35; N 2.95 0.72 10.35; N -2.10 2.19 10.35; N -0.85 -2.92 10.35; Al 4.63 0.24 9.76; Al 3.80 -2.68 9.76; Cu 2.50 1.49 -10.54; Cu -2.55 1.41 -10.54; Cu 0.05 -2.91 -10.54; Cu -1.28 3.62 -10.49; Cu 3.78 -0.71 -10.49; Cu -2.50 -2.92 -10.49; Cu 1.26 3.67 -10.53; Cu -3.81 -0.74 -10.52; Cu 2.54 -2.93 -10.53; N -5.06 1.46 10.43; N 5.06 -1.46 10.45; Cu -5.06 1.46 -10.52; Al 6.74 -1.94 9.76; Cu 0.00 0.00 12.23; Cu 1.15 2.27 12.23; Cu 1.40 -2.13 12.23; Cu -2.55 -0.15 12.23; Cu 2.59 0.15 12.25; Cu -1.43 2.17 12.25; Cu -1.17 -2.32 12.25; Cu -3.83 2.18 12.25; Cu 3.81 -2.11 12.33; Cu -5.05 0.04 12.25; Cu 5.11 -0.05 12.33; Cu -6.29 2.16 12.25; Cu 6.25 -2.22 12.33"}, "run_times": ["relaxations with the learned potential PET-MAD, which propose the guest's sites, 3 runs (108 to 163 atoms): 130 to 810 s each on 16 vCPUs (AMD EPYC).", "r²SCAN relaxation, 17 runs (108 to 164 atoms): 95 to 1,268 s each on 8 vCPUs (AMD EPYC, Intel Xeon).", "r²SCAN single point, with a search for lower electronic states, in the DFT code, 2 runs (108 atoms): 35 to 36 s each on one H200.", "r²SCAN single point, with a search for lower electronic states, in the DFT code, 5 runs (109 to 164 atoms): 36 to 143 s each on one H100.", "PBEsol stresses of the perfect crystal, for its lattice, in the DFT code (1 atoms): 4 s on 16 vCPUs (AMD EPYC).", "PBEsol single point, with a search for lower electronic states, in the DFT code, 2 runs (108 atoms): 22 s each on one H200.", "RPBE stresses of the perfect crystal, for its lattice, in the DFT code (1 atoms): 5 s on 16 vCPUs (AMD EPYC).", "RPBE single point, with a search for lower electronic states, in the DFT code (108 atoms): 25 s on one H200.", "RPBE single point, with a search for lower electronic states, in the DFT code, 6 runs (108 to 164 atoms): 30 to 86 s each on one H100.", "r²SCAN single point, with a search for lower electronic states, in the DFT code, 8 runs (163 atoms): 998 to 3,185 s each on 16 vCPUs (AMD EPYC, Intel Xeon).", "PBEsol single point, with a search for lower electronic states, in the DFT code, 5 runs (163 to 164 atoms): 29 to 79 s each on one H100.", "PBEsol single point, with a search for lower electronic states, in the DFT code (163 atoms): 1,280 s on 16 vCPUs (AMD EPYC).", "RPBE single point, with a search for lower electronic states, in the DFT code (163 atoms): 854 s on 16 vCPUs (Intel Xeon).", "r²SCAN relaxation, 10 runs (163 to 164 atoms): 25 to 65 s each on one H100."]}